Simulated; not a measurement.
{"title": "Sn dissolved in θ-TaN", "series": ["Guests in θ-TaN, between the sites", "Guests in θ-TaN, on the N site", "Guests in θ-TaN, on the Ta site", "Sn in conducting nitrides, between the sites", "Sn in conducting nitrides, on a metal's site", "Sn in conducting nitrides, on a non-metal's site"], "method": "Plane-wave PAW DFT in our DFT code, in a neutral periodic cell of the ideal crystal, of fixed size, at 0 K, with no zero-point energy or spin–orbit coupling. The learned potential PET-OMat-S 1.0 proposed starting structures, and gives none of the values. r²SCAN relaxed them with quicker settings: a 2×2×2 k-mesh, a smearing of 0.2 eV, coarser grids, larger cores for a host's late metals, and plane waves that fade out around 390 eV. r²SCAN's energies are single points at those structures, on a 6×6×6 mesh (interpolated from a coarser one) with that cutoff at 510 eV and a search for lower electronic and magnetic states, and are extrapolated from a smearing of 0.1 eV to none. PBEsol, RPBE and optB86b-vdW gave single points on the coarse mesh, with spin only where r²SCAN has moments and with those structures stretched to each one's own lattice, and take r²SCAN's correction for the mesh. Tantalum has 13 valence electrons.", "definitions": "A solution energy is that of putting one guest atom in the crystal, and is positive where that costs energy. The guest comes from white (β) Sn. A removed host atom goes to a reservoir at either of two limits. Each is where the host meets that pure element (body-centred cubic Ta; N₂ gas) or, if that comes first, where the other element's vacancies cost nothing. Each method has its own limits, which are named as in r²SCAN. These are outer bounds, which ignore antisites, the host's other compounds and any that the guest would form. A relaxation volume is by how much the defect would swell the crystal at a fixed shape (which the bulk modulus also assumes), from the cell's pressure. The strain energy is roughly what that swelling would take off the solution energy, and hasn't been taken off. A route's highest saddle includes the making of any vacancy, and so is its activation energy in equilibrium, along its easiest direction. Routes and sites that aren't listed aren't compared, and may be lower.", "known_errors": "These solution energies haven't been checked against measurements. Interstitials' barriers in compounds haven't been checked against measurements. In compounds, activation energies were on average 51% off the measured ones, and 9 of 10 were too high. That misses our mark for the values. In tests, a final mesh 1.6 times as dense moved 9 solution energies by 0.03 eV on average (0.9% of their size, and 0.06 eV at most). Cells of twice the size moved 15 solution energies by 0.05 eV on average (1.4% of their size, and 0.19 eV at most). VASP in our DFT code's place moved 9 solution energies by 0.01 eV on average (0.3% of their size, and 0.03 eV at most).", "doubts": ["Some of these results are doubtful; see the notes after them."], "host": {"name": "θ-TaN", "structure": "WC type", "space_group": "P-6m2 (187)", "r²SCAN lattice constants, Å": [2.936, 2.936, 2.885], "r²SCAN bulk modulus, GPa": 357, "supercell": "128 sites, at least 11.54 Å from their images", "formation energy, eV per atom": {"r²SCAN": -1.33, "PBEsol": -1.33, "RPBE": -0.94, "optB86b-vdW": -1.33}, "r²SCAN mean Bader charges, e": {"Ta": 1.66, "N": -1.66}, "r²SCAN chemical potentials, in eV from the pure elements'": {"Ta-rich": {"Ta": 0.0, "N": -2.65}, "N-rich": {"Ta": -2.65, "N": 0.0}}}, "sites": {"on the Ta site": {"solution energy, eV": {"against pure Ta": {"r²SCAN": 5.38, "PBEsol": 5.12, "RPBE": 4.96, "optB86b-vdW": 5.16}, "Ta-rich": {"r²SCAN": 5.38, "PBEsol": 5.12, "RPBE": 4.96, "optB86b-vdW": 5.16}, "N-rich": {"r²SCAN": 2.73, "PBEsol": 2.45, "RPBE": 3.08, "optB86b-vdW": 2.5}}, "agreement": "r²SCAN, PBEsol, RPBE and optB86b-vdW put its value against pure Ta from 4.96 to 5.38 eV, a spread of 8% of r²SCAN's value.", "in r²SCAN": {"guest's nearest atoms' distances, Å": {"N": [2.36, 2.36, 2.36, 2.36, 2.36, 2.36], "Ta": [2.91, 2.91, 2.92, 2.92, 2.93, 2.93, 2.93, 2.93]}, "guest's Bader charge, e": 1.13, "guest's Bader volume, Å³": 13.2, "guest's moment, μB": 0.0, "relaxation volume, Å³": 4.6, "those distances in the perfect crystal, Å": {"N": [2.23, 2.23, 2.23, 2.23, 2.23, 2.23], "Ta": [2.88, 2.88]}, "guest's distance from the site, Å": 0.0, "largest move of a host atom, Å": 0.14, "strain energy of the fixed cell, eV": 0.02, "atoms around the guest (x y z from it, Å)": "N 0.00 1.77 -1.56; N 0.00 1.77 1.56; N -1.53 -0.89 -1.56; N 1.53 -0.89 -1.56; N -1.53 -0.89 1.56; N 1.53 -0.89 1.56; Ta 0.00 0.00 -2.91; Ta 0.00 0.00 2.91; Ta -1.46 2.53 0.00; Ta 1.46 2.53 0.00; Ta -2.93 0.00 0.00; Ta 2.93 0.00 0.00; Ta -1.46 -2.54 0.00; Ta 1.46 -2.54 0.00"}}, "on the N site": {"solution energy, eV": {"against pure N": {"r²SCAN": 12.51, "PBEsol": 12.19, "RPBE": 11.26, "optB86b-vdW": 12.12}, "Ta-rich": {"r²SCAN": 9.86, "PBEsol": 9.52, "RPBE": 9.37, "optB86b-vdW": 9.45}, "N-rich": {"r²SCAN": 12.51, "PBEsol": 12.19, "RPBE": 11.26, "optB86b-vdW": 12.12}}, "agreement": "r²SCAN, PBEsol, RPBE and optB86b-vdW put its value against pure N from 11.26 to 12.51 eV, a spread of 10% of r²SCAN's value.", "in r²SCAN": {"guest's nearest atoms' distances, Å": {"Ta": [2.44, 2.44, 2.44, 2.44, 2.44, 2.44], "N": [2.97, 2.97, 2.99, 2.99, 2.99, 2.99, 2.99, 2.99]}, "guest's Bader charge, e": -0.65, "guest's Bader volume, Å³": 16.0, "guest's moment, μB": 0.0, "relaxation volume, Å³": 21.3, "those distances in the perfect crystal, Å": {"Ta": [2.23, 2.23, 2.23, 2.23, 2.23, 2.23], "N": [2.88, 2.88]}, "guest's distance from the site, Å": 0.0, "largest move of a host atom, Å": 0.21, "strain energy of the fixed cell, eV": 0.37, "atoms around the guest (x y z from it, Å)": "Ta -1.62 0.93 -1.56; Ta -1.62 0.93 1.56; Ta 1.62 0.93 -1.56; Ta 1.62 0.93 1.56; Ta 0.00 -1.87 -1.56; Ta 0.00 -1.87 1.56; N 0.00 0.00 -2.97; N 0.00 0.00 2.97; N -1.51 2.58 0.00; N 1.51 2.58 0.00; N -2.99 0.02 0.00; N 2.99 0.02 0.00; N -1.48 -2.60 0.00; N 1.48 -2.60 0.00"}}, "added, as an interstitial": {"solution energy, eV": {"r²SCAN": 15.06, "PBEsol": 14.71, "RPBE": 14.15, "optB86b-vdW": 14.55}, "agreement": "r²SCAN, PBEsol, RPBE and optB86b-vdW put it from 14.15 to 15.06 eV, a spread of 6% of r²SCAN's value.", "in r²SCAN": {"form": "The guest is on a site of N, 0.05 Å from its centre. An atom of N (2.0 Å from the guest) lies off the sites, 1.9 Å from an atom of Ta.", "guest's nearest atoms' distances, Å": {"N": [2.01], "Ta": [2.46, 2.46, 2.46, 2.46, 2.51, 2.51]}, "guest's Bader charge, e": -0.2, "guest's Bader volume, Å³": 14.9, "guest's moment, μB": 0.0, "relaxation volume, Å³": 30.3, "atoms around the guest (x y z from it, Å)": "N -1.29 -0.75 1.34; Ta -1.60 0.95 -1.60; Ta 0.03 -1.87 -1.60; Ta 1.65 0.95 -1.56; Ta 1.64 0.94 1.57; Ta -1.63 1.11 1.54; Ta 0.15 -1.97 1.54; N 0.02 0.01 -2.98; N 1.54 2.58 -0.01; N 3.01 0.04 -0.01; N -1.49 2.63 -0.04; N 1.53 -2.61 -0.04; N -3.04 0.09 -0.13; N -1.44 -2.68 -0.13; N 0.17 0.09 3.04", "strain energy of the fixed cell, eV": 0.74}}}, "compared": {"Ta-rich": {"lowest of these sites": {"r²SCAN": "Ta site", "PBEsol": "Ta site", "RPBE": "Ta site", "optB86b-vdW": "Ta site"}, "each route's highest saddle over the guest on its lowest site, eV": {"as an interstitial": {"r²SCAN": 14.16, "PBEsol": 13.81, "RPBE": 13.16, "optB86b-vdW": 13.65}, "by N vacancies": {"r²SCAN": 10.98, "PBEsol": 10.46, "RPBE": 10.24, "optB86b-vdW": 10.35}}, "lowest of these routes": {"r²SCAN": "by N vacancies", "PBEsol": "by N vacancies", "RPBE": "by N vacancies", "optB86b-vdW": "by N vacancies"}}, "N-rich": {"lowest of these sites": {"r²SCAN": "Ta site", "PBEsol": "Ta site", "RPBE": "Ta site", "optB86b-vdW": "Ta site"}, "each route's highest saddle over the guest on its lowest site, eV": {"as an interstitial": {"r²SCAN": 16.82, "PBEsol": 16.48, "RPBE": 15.05, "optB86b-vdW": 16.32}, "by N vacancies": {"r²SCAN": 18.94, "PBEsol": 18.47, "RPBE": 15.91, "optB86b-vdW": 18.36}}, "lowest of these routes": {"r²SCAN": "as an interstitial", "PBEsol": "as an interstitial", "RPBE": "as an interstitial", "optB86b-vdW": "as an interstitial"}}}, "notes_on_the_results": {"doubts": ["In r²SCAN the guest and a vacancy on the N sites still attract by 0.35 eV when 5.09 Å apart. If that comes from the cell's size, that site's solution, binding and activation energies are off by up to as much.", "The route as an interstitial has doubts, which its own record lists.", "The route by N vacancies has doubts, which its own record lists."]}, "run_times": ["r²SCAN relaxation of the perfect supercell, in our DFT code (128 atoms): 56 s on 16 vCPUs (AMD EPYC).", "r²SCAN single points at the full cutoff, on the fine mesh with a search for lower electronic states, and on the coarse mesh, in our DFT code, 3 runs (128 atoms): 532 to 843 s each on 16 vCPUs (AMD EPYC, Intel Xeon 6975P-C).", "single points in PBEsol, RPBE, optB86b-vdW, in our DFT code, 3 runs (128 atoms): 117 to 225 s each on 8 vCPUs (AMD EPYC).", "relaxations of a reference crystal or molecule in each functional, in our DFT code, 8 runs (1 to 4 atoms): 5 to 29 s each on 8 vCPUs (AMD EPYC).", "a search for single sites' forms with the learned potential PET-OMat-S 1.0, which only proposes structures, 2 runs (128 atoms): 75 to 76 s each on 4 vCPUs (AMD EPYC).", "r²SCAN relaxations of one site, in our DFT code, 2 runs (128 atoms): 58 to 244 s each on 8 vCPUs (AMD EPYC, Intel Xeon).", "a search for forms and paths with the learned potential PET-OMat-S 1.0, which only proposes structures, 2 runs (129 atoms): 4,070 to 9,737 s each on 8 vCPUs (AMD EPYC, Intel Xeon).", "a stretch of the search for the lowest path, which is many r²SCAN relaxations and elastic bands, in our DFT code, 8 runs (129 atoms): 2,801 to 4,215 s each on 16 vCPUs (AMD EPYC, Intel Xeon).", "a stretch of the search for the lowest path, which is many r²SCAN relaxations and elastic bands, in our DFT code, 2 runs (129 atoms): 171 to 1,716 s each on one H100.", "a search for forms and paths with the learned potential PET-MAD-S 1.6, which only proposes structures (129 atoms): 5,517 s on 8 vCPUs (AMD EPYC).", "r²SCAN single points at the full cutoff, on the fine mesh with a search for lower electronic states, and on the coarse mesh, in our DFT code, 10 runs (129 atoms): 33 to 66 s each on one H100.", "single points in PBEsol, RPBE, optB86b-vdW, in our DFT code (129 atoms): 96 s on one H100."]}